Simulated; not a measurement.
{"reaction": "[Pb(C₂H₆O₇P₂)(H₂O)₃] ⇌ [Pb(C₂H₅O₇P₂)(H₂O)₃]⁻ + H⁺", "what": "Loss of a proton from Pb(II) with 1 × 1-hydroxyethane-1,1-diphosphonate, at a net charge of 0", "ligand": {"name": "1-hydroxyethane-1,1-diphosphonate", "as_a_neutral_molecule": "C₂H₈O₇P₂", "SMILES_without_its_movable_protons,_and_with_its_donors_numbered": "[O-:1]P([O-:2])(=[O:3])C(C)([O-:7])P([O-:4])([O-:5])=[O:6]"}, "about": "An equilibrium in water at 25 °C and infinite dilution, of the sort that decides what wet etches, cleans and polishes dissolve and keep in solution. A complex here has one central atom, and is given in its lowest form found, with whatever number of bound waters that has. Ions and ligands are crossed to fill series, so many of these species would really precipitate, polymerise or react further, or form too slowly to be seen, and none of that is considered.", "series": ["Loss of a proton from M(II) with 1 × 1-hydroxyethane-1,1-diphosphonate, at a net charge of 0", "Loss of a proton from Pb(II) with 1 × L, at a net charge of 0", "Loss of a proton from Pb(II) with n × 1-hydroxyethane-1,1-diphosphonate, at a net charge of +2 − 2n", "Loss of a proton from Pb(II) with 1 × 1-hydroxyethane-1,1-diphosphonate, at a net charge of q"], "method": {"solvent": "There are two models of the water, both inside a continuum. The fuller one gives each solute 12 explicit outer waters, beyond any that are bound to its centre. The other has no outer waters. The continuum has no hydrogen bonds, and hydrates small or highly charged ions too weakly, so without outer waters a reaction that neutralises charge is often too favourable by many powers of ten.", "structures": "The learned potential OrbMol-v2, with a cheap continuum and corrections from DFT, searched the number of bound waters, the donors, the protons' places, the shape and the conformation. The lowest forms were then relaxed in B3LYP-D4 by PySCF, in C-PCM water with SMD's radii, with def2-SVP on H to F, def2-TZVP on heavier atoms (less the main groups' f functions), and diffuse functions on N, chalcogens and halogens. They were ranked by their free energy in ωB97M-V, the main method, less 8 kJ/mol for each bound water, which is our estimate of its gain from outer waters. The lowest was given outer waters, as were any close second and any likely form with one or two more bound waters, which may last only among outer ones. The lowest of those was then taken, by that method and the potential's vibrations, or by DFT's own where those were in doubt. It's used in every method. The model with no outer waters uses the form from which that cluster was begun, which needn't be its own lowest. Except under its clusters, a species is described below as it is with no outer waters.", "outer_waters": "The learned potential searched about 250 arrangements of the outer waters on that form, and B3LYP-D4 relaxed the whole of the likeliest cluster in which the solute keeps its protons and ligands. Its vibrations are from one-sided differences of DFT's forces, less the potential's estimate of their anharmonic error. A solute X has the chemical potential of X(H₂O)₁₂, less that of (H₂O)₁₂ at a twelfth of the liquid's concentration. One minimum so stands for the liquid's many arrangements. Bound waters may come off as it relaxes, which leaves more than 12 outer ones, and those further ones are subtracted at water's own chemical potential. The solute's conformation isn't searched again among the waters, so it may keep an inner hydrogen bond that they would really open. A free ligand, or an ion with only water's ligands, usually has the mean of two or three independent searches. Any CCSD(T) value with outer waters is ωB97M-V's, plus what CCSD(T) changes in the reaction without them, in which each proton is for this counted as H₃O⁺ less H₂O. There is none if a species has another form among the waters.", "free_energies": "All methods share the terms for nuclear motion: a rigid rotor with B3LYP-D4's unscaled harmonic vibrations, from differences of its forces, with Grimme's free-rotor entropy for modes under about 100 cm⁻¹. Small imaginary wavenumbers, which waters' nearly free turns often give, count as real. The terms include the spin's multiplicity and the symmetry number, which for a complex and its clusters is that of its donors on the nearest ideal polyhedron, halved if it's chiral and its ligand isn't. A linear complex has the whole molecule's, if that is larger. Other forms, conformers and orbital degeneracy aren't counted. Solutes are at 1 mol/L, and water is the pure liquid.", "energies": "Final energies are single points by PySCF, in the def2-TZVPD basis with density fitting, in SMD's continuum of water at 25 °C, with SMD18's radii for Br and I and at least 2 Å for each metal. Elements past Kr have def2's scalar-relativistic core potentials, and there is no other relativity, no spin–orbit coupling and no counterpoise correction. The second continuum is C-PCM, with 1.2 times the van der Waals radii (1.32 Å for H, and at least 2.4 Å for metals) and no surface tensions. The values in a vacuum are on the same structures. There most ions with two or more negative charges don't bind their last electrons, which only the basis holds in.", "water": "With outer waters, a water molecule's chemical potential is the step from (H₂O)₁₂ to (H₂O)₁₃, by the means of about 16 searches of each. Without them, it's that of one molecule in the continuum, at 55.34 mol/L.", "protons": "With outer waters, the proton's chemical potential is calculated, as the step from (H₂O)₁₂ to H⁺(H₂O)₁₂. Without them it isn't calculated: its hydration free energy is −1112.5 kJ/mol, which Tissandier and colleagues derived from measurements (as given by Kelly, Cramer and Truhlar, J. Phys. Chem. B 111, 408).", "properties": "Charges, spins and Wiberg's bond orders are of ωB97M-V's orbitals in SMD, in intrinsic atomic orbitals that are built on the free atoms' Hartree–Fock orbitals. The frontier levels are that calculation's too, where the lowest empty one is often a diffuse state, and the dipole is about the centre of mass.", "tests": "Of 464 species that were searched again with twice the starts, 13 came out over 14 kJ/mol lower with outer waters, which is 2.5 powers of ten in a constant, and 13 as much higher. The largest fall was 25 kJ/mol. Of 925 searches of outer waters on ions that had several, 1 ended over 25 kJ/mol above their middle one, or the lower of two. Such a stray is left out, but wouldn't be noticed in a complex with a ligand, which nearly always has only one. In 189 reactions with no outer waters, ωB97M-V/def2-QZVPPD was 2.9 kJ/mol from the main method on average (4.2% of their free energies' mean size). In 189 reactions with no outer waters, ωB97M-V by Psi4 was 0.9 kJ/mol from the main method on average (1.3% of their free energies' mean size).", "runs": "The runs below include those on rival forms, whose warnings needn't apply to the forms that are used."}, "results": [{"model": "with 12 outer waters", "equation": "[Pb(C₂H₆O₇P₂)(H₂O)₃] ⇌ [Pb(C₂H₅O₇P₂)(H₂O)₃]⁻ + H⁺", "known_error": "Against 183 pKa values of complexes and oxoacids that were measured, or follow from measured constants, ωB97M-V's values with 12 outer waters were 1.6 powers of ten off on average (26% of their mean size), with a mean error of −0.3. The other methods' average misses were: PBE0-D3(BJ) 2.2, r²SCAN-D4 2.6, CCSD(T) 2.1 (on 81). Between like-charged cases that differ only in the ion or the ligand, the 1548 changes were off by 55% of their measured mean size, and 90% of the 1221 of a power of ten or more had the right sign. Within one oxidation state, the 563 changes were off by 80% of their measured mean size, and 85% of the 362 of a power of ten or more had the right sign. The check of ωB97M-V, whose marks were 2 powers of ten, 50% and 85%, was missed. For the 50 with this case's charges, the mean error was −1.0, with a standard deviation of 2.2. For the 4 with this ion, the mean error was −1.1. For the 4 with this ligand, the mean error was +0.4.", "scatter": "Independent searches of one solute's outer waters scatter by about 6 kJ/mol, which here is a standard deviation of about 1.4 in the value.", "pKa": {"ωB97M-V": 3.8, "PBE0-D3(BJ)": 3.7, "r²SCAN-D4": 3.0}, "agreement": "The 3 methods agree in sign, and span 0.8, or 21% of ωB97M-V's value. They share the structures and the model of the water, whose errors aren't in that spread."}, {"model": "with no outer waters", "equation": "[Pb(C₂H₆O₇P₂)(H₂O)₃] ⇌ [Pb(C₂H₅O₇P₂)(H₂O)₃]⁻ + H⁺", "known_error": "Against 184 pKa values of complexes and oxoacids that were measured, or follow from measured constants, ωB97M-V's values with no outer waters were 3.7 powers of ten off on average (61% of their mean size), with a mean error of −1.6. The other methods' average misses were: PBE0-D3(BJ) 3.7, r²SCAN-D4 3.6, LC-ωPBE-D3(BJ) 3.8, CCSD(T) 4.3 (on 98). Between like-charged cases that differ only in the ion or the ligand, the 1583 changes were off by 91% of their measured mean size, and 87% of the 1256 of a power of ten or more had the right sign. Within one oxidation state, the 564 changes were off by 118% of their measured mean size, and 85% of the 363 of a power of ten or more had the right sign. The check of ωB97M-V, whose marks were 2 powers of ten, 50% and 85%, was missed. For the 51 with this case's charges, the mean error was −1.4, with a standard deviation of 3.9. For the 4 with this ion, the mean error was −1.7. For the 4 with this ligand, the mean error was +0.4.", "pKa": {"ωB97M-V": 5.7, "PBE0-D3(BJ)": 8.4, "r²SCAN-D4": 6.9, "LC-ωPBE-D3(BJ)": 8.2}, "agreement": "The 4 methods agree in sign, and span 2.7, or 47% of ωB97M-V's value. They share the structures and the model of the water, whose errors aren't in that spread.", "in_another_continuum": {"ωB97M-V in C-PCM": 8.0}}], "free_energy's_parts_kJ_per_mol": {"ωB97M-V energy in a vacuum": 1434.0, "ωB97M-V SMD solvation": -248.4, "the protons' cited hydration": -1112.5, "B3LYP-D4 nuclear motion, with spin and symmetry": -40.4, "total with no outer waters": 32.7, "ωB97M-V change to the model with outer waters": -11.0, "total with 12 outer waters": 21.7}, "species": [{"species": "[Pb(C₂H₆O₇P₂)(H₂O)₃]", "spin": "singlet", "coordination_number": 5, "shape": "irregular, and nearest to square pyramidal", "opposite_each_other": ["H₂O and H₂O"], "bonds_to_the_centre": [{"donor": "phosphoryl O of C₂H₆O₇P₂", "B3LYP-D4_lengths_Å": [2.44, 2.497], "ωB97M-V_bond_orders": [0.3, 0.28]}, {"donor": "H₂O", "B3LYP-D4_lengths_Å": [2.617, 2.64, 2.726], "ωB97M-V_bond_orders": [0.22, 0.21, 0.16]}], "ωB97M-V_charges_e": {"Pb": 1.32, "C₂H₆O₇P₂": -1.44, "H₂O, on average": 0.04}, "the_ligands'_movable_protons_are_on": {"phosphoryl O": 2, "alcohol O": 1}, "most_positive_proton": {"on": "O", "ωB97M-V_charge_e": 0.433, "B3LYP-D4_bond_length_Å": 0.973}, "ωB97M-V_levels_eV": {"highest filled": -9.765, "lowest empty": 0.68}, "ωB97M-V_dipole_D": 9.75, "ωB97M-V_SMD_solvation_energy_kJ_per_mol": -184.3, "B3LYP-D4_zero_point_energy_kJ_per_mol": 471.4, "symmetry_number": 1, "searched": {"relaxations by the learned potential": 308, "constitutions ranked by DFT": 32, "forms that DFT began to relax": 9}, "other_forms": [{"form": "[Pb(C₂H₆O₇P₂)(H₂O)₂]", "spin": "singlet", "shape": "seesaw", "donors": {"phosphoryl O of C₂H₆O₇P₂": 2, "H₂O": 2}, "the_ligands'_movable_protons_are_on": {"phosphoryl O": 2, "alcohol O": 1}, "free_energy_above_it_with_no_outer_waters_kJ_per_mol": {"ωB97M-V": -7.2, "PBE0-D3(BJ)": -3.5, "r²SCAN-D4": -1.7, "LC-ωPBE-D3(BJ)": -10.6}}, {"form": "[Pb(C₂H₆O₇P₂)(H₂O)]", "spin": "singlet", "shape": "trigonal pyramidal", "donors": {"phosphoryl O of C₂H₆O₇P₂": 2, "H₂O": 1}, "the_ligands'_movable_protons_are_on": {"phosphoryl O": 2, "alcohol O": 1}, "free_energy_above_it_with_no_outer_waters_kJ_per_mol": {"ωB97M-V": -11.0, "PBE0-D3(BJ)": -10.3, "r²SCAN-D4": -3.2, "LC-ωPBE-D3(BJ)": -18.5}}], "B3LYP-D4_harmonic_wavenumbers_cm⁻¹": "19 37 51 61 67 97 100 109 122 137 148 165 170 192 199 215 228 235 240 245 267 290 304 308 315 340 342 345 359 386 400 439 455 461 466 481 498 517 536 575 622 788 832 840 877 894 924 978 980 1025 1052 1081 1115 1132 1155 1163 1334 1386 1432 1448 1574 1590 1593 3044 3129 3151 3236 3298 3651 3665 3734 3750 3804 3805 3809", "B3LYP-D4_atoms_Å": "Pb 0.000 0.000 0.000; O -1.070 -0.935 -2.053; P -2.459 -1.531 -2.055; O -3.539 -0.805 -1.296; O -2.844 -1.668 -3.609; C -2.413 -3.253 -1.349; C -2.261 -4.336 -2.414; O -3.642 -3.476 -0.638; P -1.035 -3.368 -0.110; O -1.029 -2.091 0.723; O -1.482 -4.596 0.827; O 0.267 -3.759 -0.741; H -3.135 -4.325 -3.082; H -1.356 -4.174 -3.013; H -2.194 -5.327 -1.941; O 0.680 -0.857 2.497; O 1.908 -1.651 -0.692; O -2.459 0.653 0.706; H 2.215 -1.438 -1.587; H 0.172 -1.663 2.278; H -2.972 0.177 0.000; H -4.004 -2.604 -0.394; H -2.378 -4.501 1.196; H 1.399 -2.503 -0.778; H 1.608 -1.140 2.513; H -3.764 -1.936 -3.775; H -2.606 1.597 0.539", "forms_compared_with_outer_waters": {"about": "Each is from its own search, and as DFT left it. Their free energies are by ωB97M-V and the learned potential's vibrations, and are unsure by about 10 kJ/mol. ", "forms": [{"form": "[Pb(C₂H₆O₇P₂)(H₂O)₃]", "spin": "singlet", "shape": "square pyramidal", "donors": {"phosphoryl O of C₂H₆O₇P₂": 2, "H₂O": 3}, "the_ligands'_movable_protons_are_on": {"phosphoryl O": 2, "alcohol O": 1}, "free_energy_kJ_per_mol": 0}, {"form": "[Pb(C₂H₆O₇P₂)(H₂O)₂]", "spin": "singlet", "shape": "seesaw", "donors": {"phosphoryl O of C₂H₆O₇P₂": 2, "H₂O": 2}, "the_ligands'_movable_protons_are_on": {"phosphoryl O": 2, "alcohol O": 1}, "free_energy_kJ_per_mol": 6}, {"form": "[Pb(C₂H₆O₇P₂)(H₂O)₄]", "spin": "singlet", "shape": "octahedral", "donors": {"phosphoryl O of C₂H₆O₇P₂": 2, "H₂O": 4}, "the_ligands'_movable_protons_are_on": {"phosphoryl O": 2, "alcohol O": 1}, "free_energy_kJ_per_mol": 10}]}, "its_clusters_with_outer_waters": [{"hydrogen_bonds_given_to_the_outer_waters": 5, "hydrogen_bonds_taken_from_them": 7, "ωB97M-V_charge_on_them_e": 0.0, "B3LYP-D4_bonds_to_the_centre_Å": {"phosphoryl O of C₂H₆O₇P₂": [2.4, 2.557], "H₂O": [2.601, 2.642, 2.68]}, "ωB97M-V_chemical_potential_less_that_with_no_outer_waters_kJ_per_mol": -20.8}], "the_first_cluster's_B3LYP-D4_atoms_Å": "Pb 0.000 0.000 0.000; O -1.098 -1.213 -1.965; P -2.396 -1.995 -1.871; O -3.507 -1.273 -1.126; O -2.876 -2.436 -3.314; C -2.136 -3.591 -0.948; C -2.122 -4.828 -1.844; O -3.204 -3.730 0.003; P -0.565 -3.487 0.024; O -0.594 -2.177 0.817; O -0.632 -4.702 1.036; O 0.637 -3.683 -0.860; H -3.080 -4.919 -2.374; H -1.314 -4.773 -2.583; H -1.974 -5.727 -1.228; O 0.688 0.153 2.546; O 2.114 -1.428 -0.505; O -2.554 0.423 0.694; H 2.541 -1.054 -1.318; H 0.092 -0.464 3.024; H -2.994 -0.183 0.035; H -3.627 -2.857 0.105; H -1.212 -4.597 1.862; H 1.716 -2.302 -0.741; H 1.559 -0.317 2.502; H -3.228 -1.675 -3.903; H -2.789 1.323 0.418; O -1.989 -4.450 3.253; H -2.948 -4.477 3.112; H -1.783 -3.505 3.469; O -3.821 -0.500 -4.735; H -4.127 0.106 -4.009; H -3.116 -0.019 -5.195; O -1.181 -1.840 3.416; H -1.005 -1.991 2.453; H -1.993 -1.278 3.431; O 0.750 -0.958 -3.953; H 0.065 -0.978 -3.245; H 1.566 -0.616 -3.527; O -3.417 -0.241 3.216; H -3.161 0.074 2.315; H -3.394 0.550 3.775; O 5.016 -1.940 -3.839; H 5.799 -2.042 -3.278; H 4.580 -2.833 -3.841; O 2.997 -1.246 2.079; H 3.838 -0.767 2.133; H 2.808 -1.336 1.114; O 3.710 -4.324 -3.816; H 3.793 -4.819 -4.644; H 2.743 -4.104 -3.739; O 1.102 -3.644 -3.555; H 0.870 -3.705 -2.598; H 1.043 -2.675 -3.754; O -4.633 0.816 -2.499; H -4.239 0.106 -1.934; H -4.125 1.615 -2.289; O 3.170 -0.314 -2.734; H 3.892 -0.867 -3.139; H 3.530 0.581 -2.645; O -1.202 -3.931 -5.154; H -1.827 -3.458 -4.572; H -0.377 -3.946 -4.621"}, {"species": "[Pb(C₂H₅O₇P₂)(H₂O)₃]⁻", "spin": "singlet", "coordination_number": 5, "shape": "irregular, and nearest to square pyramidal", "opposite_each_other": ["H₂O and H₂O"], "bonds_to_the_centre": [{"donor": "phosphoryl O of C₂H₅O₇P₂", "B3LYP-D4_lengths_Å": [2.385, 2.406], "ωB97M-V_bond_orders": [0.37, 0.34]}, {"donor": "H₂O", "B3LYP-D4_lengths_Å": [2.653, 2.706, 2.914], "ωB97M-V_bond_orders": [0.2, 0.18, 0.12]}], "ωB97M-V_charges_e": {"Pb": 1.29, "C₂H₅O₇P₂": -2.39, "H₂O, on average": 0.03}, "the_ligands'_movable_protons_are_on": {"phosphoryl O": 1, "alcohol O": 1}, "most_positive_proton": {"on": "O", "ωB97M-V_charge_e": 0.419, "B3LYP-D4_bond_length_Å": 0.97}, "ωB97M-V_levels_eV": {"highest filled": -9.496, "lowest empty": 0.738}, "ωB97M-V_dipole_D": 25.99, "ωB97M-V_SMD_solvation_energy_kJ_per_mol": -432.7, "B3LYP-D4_zero_point_energy_kJ_per_mol": 445.5, "symmetry_number": 1, "searched": {"relaxations by the learned potential": 308, "constitutions ranked by DFT": 32, "forms that DFT began to relax": 9}, "other_forms": [{"form": "[Pb(C₂H₅O₇P₂)(H₂O)]⁻", "spin": "singlet", "shape": "seesaw", "donors": {"phosphoryl O of C₂H₅O₇P₂": 3, "H₂O": 1}, "the_ligands'_movable_protons_are_on": {"alcohol O": 1, "phosphoryl O": 1}, "free_energy_above_it_with_no_outer_waters_kJ_per_mol": {"ωB97M-V": -28.3, "PBE0-D3(BJ)": -25.0, "r²SCAN-D4": -20.0, "LC-ωPBE-D3(BJ)": -33.4}}, {"form": "[Pb(C₂H₅O₇P₂)]⁻", "spin": "singlet", "shape": "trigonal pyramidal", "donors": {"phosphoryl O of C₂H₅O₇P₂": 3}, "the_ligands'_movable_protons_are_on": {"phosphoryl O": 1, "alcohol O": 1}, "free_energy_above_it_with_no_outer_waters_kJ_per_mol": {"ωB97M-V": -25.6, "PBE0-D3(BJ)": -23.6, "r²SCAN-D4": -14.7, "LC-ωPBE-D3(BJ)": -32.4}}], "B3LYP-D4_harmonic_wavenumbers_cm⁻¹": "37 59 65 80 91 110 111 128 131 142 154 166 185 200 207 223 229 250 253 262 266 284 299 319 342 353 388 406 422 430 444 466 480 502 506 527 539 549 627 775 780 807 853 908 928 952 1001 1015 1074 1100 1124 1136 1148 1210 1345 1382 1438 1445 1579 1601 1624 3039 3117 3155 3227 3346 3434 3575 3688 3805 3814 3816", "B3LYP-D4_atoms_Å": "Pb 0.000 0.000 0.000; O 1.097 -1.279 -1.717; P 1.623 -0.706 -3.033; O 2.394 0.687 -2.717; O 2.560 -1.578 -3.805; C 0.174 -0.176 -4.050; C -0.677 -1.393 -4.417; O 0.704 0.410 -5.255; P -0.819 1.161 -3.154; O -0.003 1.492 -1.861; O -2.185 0.601 -2.764; O -0.834 2.321 -4.125; H -0.083 -2.098 -5.019; H -1.550 -1.079 -5.009; H -1.036 -1.919 -3.523; O -2.500 1.492 -0.124; O 2.518 0.966 0.219; O -1.930 -1.470 -1.076; H 1.718 1.316 -2.357; H 0.335 1.316 -5.294; H -2.548 1.249 -1.079; H -3.211 0.987 0.297; H 2.888 0.785 -0.665; H 3.036 0.413 0.826; H -2.155 -0.803 -1.782; H -2.681 -1.453 -0.463", "forms_compared_with_outer_waters": {"about": "Each is from its own search, and as DFT left it. Their free energies are by ωB97M-V and the learned potential's vibrations, and are unsure by about 10 kJ/mol. ", "forms": [{"form": "[Pb(C₂H₅O₇P₂)(H₂O)₃]⁻", "spin": "singlet", "shape": "square pyramidal", "donors": {"phosphoryl O of C₂H₅O₇P₂": 2, "H₂O": 3}, "the_ligands'_movable_protons_are_on": {"phosphoryl O": 1, "alcohol O": 1}, "free_energy_kJ_per_mol": 0}, {"form": "[Pb(C₂H₅O₇P₂)(H₂O)]⁻", "spin": "singlet", "shape": "trigonal pyramidal", "donors": {"phosphoryl O of C₂H₅O₇P₂": 2, "H₂O": 1}, "the_ligands'_movable_protons_are_on": {"alcohol O": 1, "phosphoryl O": 1}, "free_energy_kJ_per_mol": 5}, {"form": "[Pb(C₂H₅O₇P₂)(H₂O)₃]⁻", "spin": "singlet", "shape": "pentagonal pyramidal", "donors": {"phosphoryl O of C₂H₅O₇P₂": 3, "H₂O": 3}, "the_ligands'_movable_protons_are_on": {"phosphoryl O": 1, "alcohol O": 1}, "free_energy_kJ_per_mol": 25}]}, "its_clusters_with_outer_waters": [{"hydrogen_bonds_given_to_the_outer_waters": 5, "hydrogen_bonds_taken_from_them": 9, "ωB97M-V_charge_on_them_e": -0.23, "B3LYP-D4_bonds_to_the_centre_Å": {"phosphoryl O of C₂H₅O₇P₂": [2.351, 2.473], "H₂O": [2.659, 2.671, 2.731]}, "ωB97M-V_chemical_potential_less_that_with_no_outer_waters_kJ_per_mol": -38.8}], "the_first_cluster's_B3LYP-D4_atoms_Å": "Pb 0.000 0.000 0.000; O 1.651 -0.680 -1.710; P 2.081 0.121 -2.927; O 2.548 1.573 -2.448; O 3.217 -0.502 -3.709; C 0.638 0.335 -4.060; C 0.223 -1.052 -4.562; O 1.091 1.118 -5.180; P -0.809 1.232 -3.263; O -0.486 1.467 -1.772; O -2.056 0.359 -3.408; O -0.873 2.561 -4.013; H 1.065 -1.534 -5.078; H -0.614 -0.956 -5.268; H -0.095 -1.696 -3.731; O -1.754 1.683 1.246; O 1.784 1.978 0.204; O -2.134 -1.132 -1.110; H 2.111 2.425 -2.809; H 0.580 1.950 -5.164; H -1.631 2.526 0.745; H -2.618 1.320 0.931; H 2.225 1.820 -0.660; H 2.421 1.678 0.905; H -2.149 -0.691 -1.997; H -2.854 -0.679 -0.617; O -3.364 0.268 -5.784; H -4.045 0.951 -5.704; H -2.872 0.309 -4.925; O -4.210 1.729 -2.361; H -3.501 1.178 -2.770; H -3.862 2.644 -2.475; O -1.342 3.701 -0.543; H -1.021 2.918 -1.063; H -0.526 4.229 -0.411; O -3.974 0.613 0.080; H -4.144 1.097 -0.775; H -4.841 0.461 0.486; O 1.391 -0.490 3.291; H 1.596 -0.886 4.151; H 0.659 0.155 3.468; O -0.549 1.389 3.658; H -1.213 1.185 4.333; H -1.058 1.507 2.817; O 3.364 1.004 2.167; H 2.692 0.452 2.644; H 3.657 1.664 2.813; O 1.455 3.804 -3.151; H 0.553 3.527 -3.441; H 1.346 4.198 -2.256; O 3.418 -3.204 -3.905; H 3.344 -2.220 -3.815; H 4.093 -3.459 -3.260; O -2.841 4.149 -2.855; H -2.399 4.200 -1.979; H -2.179 3.645 -3.386; O 1.274 4.586 -0.464; H 1.801 5.270 -0.025; H 1.553 3.721 -0.073; O 4.544 1.074 -5.494; H 4.059 0.503 -4.846; H 3.854 1.648 -5.860"}], "run_times": ["a search by a learned potential (OrbMol-v2, with a cheap continuum), with single points and forces by B3LYP-D4 in C-PCM water in PySCF, 2 runs (35 to 36 atoms): 1,101 to 1,582 s each on 16 vCPUs (AMD EPYC, Intel Xeon).", "relaxation of the likeliest forms by B3LYP-D4 in C-PCM water, in PySCF, 2 runs (35 to 36 atoms): 1,590 to 2,077 s each on 16 vCPUs (AMD EPYC).", "a search by a learned potential (OrbMol-v2, with a cheap continuum), with single points by B3LYP-D4 in C-PCM water in PySCF (3 atoms): 18 s on 8 vCPUs (AMD EPYC).", "relaxation of the likeliest forms by B3LYP-D4 in C-PCM water, in PySCF (3 atoms): 17 s on 4 vCPUs (AMD EPYC).", "vibrations by B3LYP-D4 in C-PCM water, in PySCF (3 atoms): 5 s on 4 vCPUs (AMD EPYC).", "def2-TZVPD single points in PySCF, in four functionals in SMD water, and in ωB97M-V also in C-PCM and a vacuum, 4 runs (3 to 21 atoms): 11 to 1,263 s each on 4 vCPUs (AMD EPYC, Intel Xeon).", "def2-TZVPD single points in PySCF, in four functionals in SMD water, and in ωB97M-V also in C-PCM and a vacuum, 5 runs (24 to 33 atoms): 628 to 1,747 s each on 8 vCPUs (AMD EPYC, Intel Xeon).", "vibrations by B3LYP-D4 in C-PCM water, in PySCF, 6 runs (17 to 27 atoms): 239 to 2,067 s each on 16 vCPUs (AMD EPYC).", "a search for forms with more bound waters by a learned potential (OrbMol-v2, with a cheap continuum), with single points by B3LYP-D4 in C-PCM water in PySCF, 2 runs (32 to 33 atoms): 198 to 218 s each on 8 vCPUs (AMD EPYC, Intel Xeon).", "a search of outer waters by a learned potential (OrbMol-v2, with a cheap continuum), 6 runs (56 to 68 atoms): 1,111 to 1,661 s each on 32 vCPUs (AMD EPYC).", "relaxation with outer waters by B3LYP-D4 in C-PCM water, in PySCF, 6 runs (56 to 68 atoms): 548 to 3,476 s each on 32 vCPUs (AMD EPYC, Intel Xeon).", "def2-TZVPD single points in PySCF, in three functionals in SMD water, 4 runs (56 to 63 atoms): 1,118 to 1,342 s each on 32 vCPUs (AMD EPYC, Intel Xeon).", "def2-TZVPD single points in PySCF, in three functionals in SMD water, 2 runs (66 to 68 atoms): 1,097 to 1,397 s each on 60 vCPUs (Intel Xeon).", "vibrations with outer waters by B3LYP-D4 in C-PCM water, in PySCF, 8 runs (62 to 63 atoms): 2,643 to 7,397 s each on 32 vCPUs (AMD EPYC, Intel Xeon)."]}